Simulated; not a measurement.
{"title": "The residual resistivity of Cu (fcc) with Br on sites of Cu, 2.9 for each 100 of all its sites", "composition, at.%": {"Cu": 97.1, "Br": 2.9}, "the perfect crystal": "Cu (fcc), Fm-3m (225)", "series": ["The residual resistivity of Cu (fcc) with Br on sites of Cu", "The residual resistivity of Cu (fcc) with defects, about 3 for each 100 of all the crystal's sites", "The residual resistivity of metals with Br on sites of the host, about 3 for each 100 of all the crystal's sites"], "method": "The Kubo–Greenwood formula, summed by our own script on the levels and velocities of plane-wave PAW DFT in VASP 6.6.1, in r²SCAN, PBEsol and LDA, all on structures that PBEsol relaxed at 400 eV on 2×2×2 k-points. Each method has one self-consistent run on each cell, on 8 other inequivalent k-points, at 400 eV, with a Gaussian smearing of 0.1 eV and the PBE PAW datasets Cu and Br. The runs have no spin, and no moments were tried. A periodic cell conducts perfectly by itself, so each one's conductivity, as a mean over directions, was summed with an added scattering rate η of 0.1 to 0.5 eV (a Lorentzian's half width), and fitted to 1/(ρ + aη) + cη. The result is the cells' mean ρ, and the extrapolation is our own. The atoms are at rest, so it leaves out phonons, as well as grain boundaries, surfaces, spin–orbit coupling and localisation beyond the cell.", "structures found by": "Three supercells of different shapes each had 208 Cu sites. In each, 6 random Cu atoms were replaced by Br. Each cell was shaken and relaxed on the learned potential PET-MAD, and PBEsol then relaxed its atoms and its cell. The disorder is frozen in, and wasn't annealed. We didn't calculate whether the crystal would hold so much, or would hold it in this form, so a real film may instead have other defects, clusters or a second phase.", "our tests": "We compared about 680 of our results with about 3 defects for each 100 sites, in PBEsol, with the dilute limit by another method and program, which they needn't match exactly. In hosts with ample carriers, about 530 defects with no spin gave a median of 0.99 times that limit, with four fifths between 0.78 and 1.22 times, and all between 0.3 and 2.5. Another 70 weak scatterers, whose limit is under 5 µΩ·cm, gave 0.8 to 2.3 times, and 34 that were run with spin 0.2 to 1.9. In semimetals and other hosts with few carriers, 46 gave 0.1 to 3.3 times. That leaves out the cases that we call unresolved and ten whose guests lay in another place, and no larger amount was compared. The functionals share these errors, so their spread is no bound on them.", "lab check": "This method narrowly passed its lab check on crystals. r²SCAN (or PBEsol, for three with moments) was off by a factor of 1.32 on average, where our limit for passing is 1.35, against the measured residual resistivities of 21 crystals with 2 to 26% of vacancies or solutes. It gave 0.6 to 1.3 times the measured value, but 3.5 times for one nitride whose perfect crystal is unstable. It put in the right order all ten pairs that differ only in amount, and whose measured values differ by over 20%. None had interstitials or exchanged atoms, and none was of NiAl, TiN, Ru, Mo, Rh or Ir.", "results": {"r²SCAN": {"the residual resistivity, in µΩ·cm": 22.0, "the same from each cell alone, µΩ·cm": [24.9, 20.9, 20.2], "the same from η of 0.2 to 0.6 eV, µΩ·cm": 23.3, "the same for the perfect crystal, which should give zero, µΩ·cm": 0.0, "states at the Fermi level, per eV and atom": 0.28, "the perfect crystal's states there": 0.29}, "PBEsol": {"the residual resistivity, in µΩ·cm": 21.9, "the same from each cell alone, µΩ·cm": [24.4, 21.1, 20.2], "the same from η of 0.2 to 0.6 eV, µΩ·cm": 23.2, "the same for the perfect crystal, which should give zero, µΩ·cm": 0.0, "states at the Fermi level, per eV and atom": 0.29, "the perfect crystal's states there": 0.31}, "LDA": {"the residual resistivity, in µΩ·cm": 21.8, "the same from each cell alone, µΩ·cm": [24.2, 21.0, 20.3], "the same from η of 0.2 to 0.6 eV, µΩ·cm": 23.1, "the same for the perfect crystal, which should give zero, µΩ·cm": 0.0, "states at the Fermi level, per eV and atom": 0.29, "the perfect crystal's states there": 0.31}}, "the methods' range, as % of their mean": 1, "the resistivity over the number of defects for each 100 of all the sites, µΩ·cm": {"r²SCAN": 7.6, "PBEsol": 7.6, "LDA": 7.6}, "each element's rough share of the states at the Fermi level within the atoms' spheres, in r²SCAN, %": {"Cu": 98, "Br": 2}, "the relaxed cells, in PBEsol": {"density, g/cm³": 9.15, "the perfect crystal's density, g/cm³": 9.37, "swelling over the perfect crystal with as many sites, % by volume (unsure by 0.5 points or more)": 3.2, "the largest principal strain of any cell against the perfect crystal, at equal volumes, % (unsure by up to 2 points)": 0.8, "rms move of the atoms from their sites, Å": 0.1, "shortest and typical distance from an atom of the first element to the nearest of the second, Å": {"Br–Br": [2.94, 3.76], "Br–Cu": [2.38, 2.52], "Cu–Cu": [2.33, 2.48]}}, "the first cell": {"vectors, Å": [[3.603, -8.987, 8.963], [3.613, -7.206, -10.776], [12.603, 5.387, -0.002]], "atoms, Å": [["Cu", 16.16, -3.52, -8.88], ["Cu", 16.27, -5.44, -7.09], ["Cu", 16.21, -7.22, -5.37], ["Cu", 14.43, -10.77, -3.59], ["Cu", 16.22, -8.97, -3.59], ["Cu", 18.01, -7.18, -3.6], ["Cu", 14.49, -12.44, -1.71], ["Cu", 16.25, -10.72, -1.79], ["Cu", 18.01, -8.93, -1.79], ["Cu", 10.91, -5.36, -8.92], ["Cu", 12.6, -3.49, -8.93], ["Cu", 14.4, -1.73, -8.94], ["Cu", 9.08, -9.03, -7.16], ["Cu", 10.85, -7.23, -7.13], ["Cu", 12.56, -5.41, -7.05], ["Cu", 14.38, -3.53, -7.07], ["Cu", 9.0, -10.81, -5.41], ["Cu", 10.83, -9.04, -5.37], ["Cu", 12.61, -7.24, -5.35], ["Cu", 14.41, -5.43, -5.35], ["Cu", 16.2, -3.62, -5.37], ["Cu", 8.99, -12.55, -3.6], ["Cu", 10.79, -10.78, -3.6], ["Cu", 12.61, -9.02, -3.58], ["Cu", 14.41, -7.21, -3.58], ["Cu", 16.22, -5.41, -3.59], ["Cu", 8.95, -14.31, -1.79], ["Cu", 10.79, -12.52, -1.78], ["Cu", 12.62, -10.77, -1.78], ["Cu", 14.42, -8.98, -1.8], ["Cu", 16.21, -7.17, -1.81], ["Cu", 14.44, -10.7, 0.03], ["Cu", 16.22, -8.93, 0.0], ["Cu", 18.02, -7.16, 0.0], ["Cu", 5.3, -7.11, -8.94], ["Cu", 7.22, -5.33, -8.9], ["Cu", 9.06, -3.49, -8.89], ["Cu", 5.35, -8.99, -7.12], ["Cu", 7.25, -7.18, -7.17], ["Cu", 9.06, -5.4, -7.19], ["Cu", 10.85, -3.58, -7.15], ["Cu", 12.62, -1.75, -7.15], ["Cu", 14.41, 0.04, -7.17], ["Cu", 5.43, -10.81, -5.38], ["Cu", 7.23, -9.02, -5.4], ["Cu", 9.03, -7.24, -5.4], ["Cu", 10.8, -5.43, -5.36], ["Cu", 12.61, -3.6, -5.35], ["Cu", 14.4, -1.8, -5.37], ["Cu", 7.22, -10.8, -3.6], ["Cu", 9.02, -9.02, -3.6], ["Cu", 10.81, -7.24, -3.6], ["Cu", 12.6, -5.43, -3.59], ["Cu", 14.4, -3.62, -3.59], ["Cu", 7.2, -12.55, -1.79], ["Cu", 9.01, -10.78, -1.79], ["Cu", 10.82, -9.0, -1.8], ["Cu", 12.61, -7.21, -1.81], ["Cu", 14.4, -5.41, -1.81], ["Cu", 16.22, -3.62, -1.81], ["Cu", 7.19, -14.32, 0.01], ["Cu", 9.02, -12.55, 0.0], ["Cu", 10.83, -10.76, 0.01], ["Cu", 12.62, -8.98, -0.01], ["Cu", 14.41, -7.17, -0.02], ["Cu", 16.21, -5.39, -0.02], ["Cu", 12.66, -10.74, 1.79], ["Cu", 14.41, -8.95, 1.77], ["Cu", 16.2, -7.16, 1.77], ["Cu", 3.58, -7.17, -7.14], ["Cu", 5.44, -5.39, -7.21], ["Cu", 7.26, -3.58, -7.2], ["Cu", 5.45, -7.21, -5.41], ["Cu", 7.26, -5.42, -5.42], ["Cu", 9.04, -3.62, -5.42], ["Cu", 10.82, -1.79, -5.39], ["Cu", 12.55, 0.03, -5.43], ["Cu", 5.44, -9.03, -3.61], ["Cu", 7.24, -7.24, -3.62], ["Cu", 9.02, -5.45, -3.62], ["Cu", 10.79, -3.66, -3.61], ["Cu", 12.53, -1.86, -3.59], ["Cu", 5.41, -10.78, -1.8], ["Cu", 7.23, -9.02, -1.81], ["Cu", 9.02, -7.23, -1.82], ["Cu", 10.81, -5.45, -1.82], ["Cu", 12.58, -3.65, -1.82], ["Cu", 14.38, -1.9, -1.76], ["Cu", 7.22, -10.77, 0.0], ["Cu", 9.03, -8.99, -0.01], ["Cu", 10.82, -7.21, -0.02], ["Cu", 12.6, -5.41, -0.03], ["Cu", 14.39, -3.63, -0.01], ["Cu", 7.22, -12.56, 1.78], ["Cu", 9.03, -10.77, 1.77], ["Cu", 10.83, -8.97, 1.78], ["Cu", 12.61, -7.18, 1.76], ["Cu", 14.4, -5.38, 1.76], ["Cu", 16.2, -3.6, 1.77], ["Cu", 12.64, -8.97, 3.54], ["Cu", 14.4, -7.16, 3.54], ["Cu", 16.17, -5.37, 3.54], ["Cu", 3.7, -5.41, -5.47], ["Cu", 5.5, -3.62, -5.49], ["Cu", 7.28, -1.82, -5.47], ["Cu", 3.69, -7.28, -3.61], ["Cu", 5.48, -5.46, -3.63], ["Cu", 7.26, -3.66, -3.65], ["Cu", 9.04, -1.85, -3.64], ["Cu", 10.79, -0.01, -3.62], ["Cu", 12.49, 1.87, -3.62], ["Cu", 5.46, -7.26, -1.82], ["Cu", 7.25, -5.47, -1.83], ["Cu", 9.02, -3.69, -1.83], ["Cu", 10.76, -1.9, -1.82], ["Cu", 12.44, -0.1, -1.73], ["Cu", 5.42, -9.0, -0.01], ["Cu", 7.24, -7.23, -0.01], ["Cu", 9.03, -5.46, -0.01], ["Cu", 10.78, -3.66, -0.02], ["Cu", 12.56, -1.88, -0.01], ["Cu", 14.36, -0.12, 0.02], ["Cu", 5.4, -10.75, 1.76], ["Cu", 7.23, -8.98, 1.77], ["Cu", 9.03, -7.21, 1.79], ["Cu", 10.81, -5.41, 1.78], ["Cu", 12.59, -3.62, 1.78], ["Cu", 14.4, -1.87, 1.79], ["Cu", 7.22, -10.76, 3.53], ["Cu", 9.03, -8.99, 3.56], ["Cu", 10.83, -7.18, 3.55], ["Cu", 12.6, -5.38, 3.56], ["Cu", 14.39, -3.59, 3.56], ["Cu", 12.66, -7.18, 5.31], ["Cu", 14.36, -5.35, 5.35], ["Cu", 16.15, -3.56, 5.34], ["Cu", 5.4, -12.49, 3.5], ["Cu", 3.82, -3.62, -3.79], ["Cu", 5.54, -1.85, -3.75], ["Cu", 7.3, -0.07, -3.73], ["Cu", 3.72, -5.54, -1.77], ["Cu", 5.52, -3.71, -1.83], ["Cu", 7.3, -1.88, -1.87], ["Cu", 9.06, -0.08, -1.84], ["Cu", 10.78, 1.8, -1.8], ["Cu", 12.48, 3.65, -1.83], ["Cu", 3.61, -7.24, -0.01], ["Cu", 5.46, -5.48, -0.01], ["Cu", 7.27, -3.71, -0.02], ["Cu", 8.99, -1.9, -0.01], ["Cu", 10.7, -0.14, -0.02], ["Cu", 12.44, 1.71, 0.06], ["Cu", 5.41, -7.22, 1.78], ["Cu", 7.24, -5.46, 1.79], ["Cu", 9.01, -3.65, 1.79], ["Cu", 10.77, -1.88, 1.8], ["Cu", 12.6, -0.17, 1.81], ["Cu", 5.39, -8.97, 3.54], ["Cu", 7.19, -7.18, 3.55], ["Cu", 9.02, -5.39, 3.57], ["Cu", 10.8, -3.6, 3.58], ["Cu", 12.59, -1.84, 3.61], ["Cu", 14.39, -0.04, 3.59], ["Cu", 5.28, -10.7, 5.28], ["Cu", 7.18, -8.95, 5.29], ["Cu", 8.95, -7.18, 5.27], ["Cu", 10.82, -5.32, 5.32], ["Cu", 12.6, -3.58, 5.38], ["Cu", 14.39, -1.78, 5.37], ["Cu", 12.67, -5.3, 7.18], ["Cu", 14.39, -3.5, 7.16], ["Cu", 14.08, 1.74, -1.61], ["Cu", 5.52, -0.19, -2.05], ["Cu", 3.63, -3.85, -0.02], ["Cu", 5.65, -1.92, -0.04], ["Cu", 7.31, -0.08, 0.04], ["Cu", 9.02, 1.82, 0.0], ["Cu", 10.78, 3.7, -0.02], ["Cu", 3.59, -5.48, 1.8], ["Cu", 5.49, -3.71, 1.77], ["Cu", 7.24, -1.87, 1.83], ["Cu", 8.95, -0.1, 1.84], ["Cu", 3.59, -7.2, 3.57], ["Cu", 5.39, -5.41, 3.57], ["Cu", 7.21, -3.63, 3.58], ["Cu", 9.0, -1.85, 3.62], ["Cu", 10.78, -0.11, 3.68], ["Cu", 5.37, -7.18, 5.34], ["Cu", 7.19, -5.36, 5.34], ["Cu", 9.0, -3.59, 5.38], ["Cu", 10.8, -1.83, 5.42], ["Cu", 5.25, -8.9, 7.14], ["Cu", 7.13, -7.06, 7.04], ["Cu", 8.94, -5.27, 7.18], ["Cu", 1.45, -1.8, 0.05], ["Cu", 5.51, 2.08, 0.21], ["Cu", 1.68, -3.72, 1.78], ["Cu", 5.59, 0.04, 1.87], ["Cu", 3.59, -3.67, 3.62], ["Cu", 3.59, -5.4, 5.37], ["Cu", 3.57, -7.12, 7.17], ["Cu", 19.75, -10.71, -1.79], ["Br", 14.48, 0.14, -3.49], ["Br", 10.67, -7.17, 7.17], ["Br", 3.34, -2.12, -1.87], ["Br", 10.8, 1.76, 1.92], ["Br", 3.96, 0.32, -0.21], ["Br", 3.49, -1.94, 1.71]]}, "run_times": ["relaxations with the learned potential PET-MAD, and not DFT, 4 runs (208 atoms): 39 to 55 s each on 4 vCPUs (AMD EPYC).", "PBEsol relaxation, in VASP, 5 runs (208 atoms): 903 to 8,638 s each on 32 vCPUs (AMD EPYC, Intel Xeon).", "r²SCAN single point with optical matrix elements, in VASP, 6 runs (208 atoms): 2,275 to 6,361 s each on 32 vCPUs (AMD EPYC, Intel Xeon).", "PBEsol single point with optical matrix elements, in VASP, 6 runs (208 atoms): 2,152 to 4,382 s each on 32 vCPUs (AMD EPYC, Intel Xeon).", "LDA single point with optical matrix elements, in VASP, 6 runs (208 atoms): 2,066 to 6,594 s each on 32 vCPUs (AMD EPYC, Intel Xeon)."]}